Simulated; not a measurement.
{"formula": "Rh2MnGe", "space_group": "Fm-3m", "property": "magnetocrystalline anisotropy and orbital moments", "method": {"name": "r²SCAN with spin–orbit coupling, by second variation with a local stand-in for r²SCAN's exchange–correlation kernel in the spins' response", "program": "dft", "known_error": "We haven't tested its orbital moments against measurements."}, "notes": ["Orbital moments are means over a site's atoms, within atomic spheres, in second variation, and positive where parallel to the atom's spin.", "The finest k-mesh has 729 points, with 43 empty bands and a smearing of 0.1 eV.", "The remaining notes are on the crystal's structure and ground state.", "r²SCAN can give a metal moments that are too large, or that the real one lacks, and can choose the wrong order."], "values": {"anisotropy_constant_MJ_per_m3": null, "spin_magnetisation_T": 1.06, "orbital_moments_μB": {"spins along a": {"Rh": 0.013, "Mn": 0.016}}}, "measured": ["Measured: net moment 1.16 μB/atom.", "Measured: saturation moment per atom 1.155 μB (saturation magnetisation).", "Measured: saturation moment per atom 1.07 μB (L2_1)."], "structure": {"cell": {"a": 6.036}, "sites": [["Rh", "8c", 0.25, 0.25, 0.25], ["Mn", "4a", 0, 0, 0], ["Ge", "4b", 0.5, 0.5, 0.5]], "relaxed_in": "r²SCAN", "starting_structure": "a calculated one from the Materials Project"}, "ground_state": {"method": "r²SCAN", "program": "dft", "energy_above_hull_meV_per_atom": 0, "magnetic_order": "ferromagnetic"}, "notes_on_the_results": {"notes": ["Spin–orbit coupling is added to the collinear state by second variation. In r²SCAN the spin moments within atomic spheres are Rh 0.55, Mn 3.86 μB.", "The crystal and its order are cubic, so to second order in the coupling no direction is favoured. The fourth-order constant that is left isn't calculated. In a metal it is usually some hundredths of a MJ/m³, but can be much more where an atom has a large orbital moment."]}, "run_times": {"this_property": ["r²SCAN single point with force-theorem magnetic anisotropy (4 atoms, 9×9×9 k-mesh, spin-polarised): 21 s on 4 vCPUs (Intel Xeon)."]}}